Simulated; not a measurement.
{"formula": "Ba4Al3Ge5", "space_group": "P-6m2", "property": "orbital make-up of the electronic states", "method": {"name": "r²SCAN, with Löwdin's projections of the states", "program": "our DFT code", "known_error": "In our tests on 61 crystals, our DFT code and VASP agreed within 0.05 eV on a centre and 1 point on a share nine times in ten, but another choice of orbitals often changes a share by 10 to 60% of itself, and typically moves a centre by 0.1 eV, or by 0.3 for an early metal's d and 0.7 for a metal's p."}, "notes": ["Our DFT code projects the states on free atoms' orbitals, made orthogonal by Löwdin's method, and our own script averages over energy, so counts and shares are approximate.", "A shell's centre is the mean energy of the middle 80% of its filled states, over all its element's atoms, and its marks are the means around their 10% and 90% points. Its count includes its share of the bonds, so a formally empty shell has one too.", "Energies are from the Fermi level, and states are counted down to −17 eV. A shell may have gaps between its marks, so its centre is a mean and needn't be a level. Weight in a distant band can pull a mark far out, and the centre too.", "Densities of states are of both spins, and are converged to about 5%, except beside narrow peaks and in dips. Those at the Fermi level are averaged over about 0.1 eV, so beside a steep edge they take in its tail.", "The rest of the states lies in shells that aren't named, such as most elements' outer s, or in no orbital, as between the atoms. Most metals' empty p shells aren't projected on, so their neighbours' counts and shares take in part of that weight.", "The empty d shell of Ba is projected on for the shares, and not for the counts.", "The d shell of Ba is wide enough to take in part of the neighbours' states, so its weight at the Fermi level can be too high.", "These states are calculated without spin–orbit coupling, which would split Ba 5p."], "structure": {"cell": {"a": 4.37, "c": 20.544}, "sites": [["Ba", "2g", 0, 0, 0.1263], ["Ba", "2g", 0, 0, 0.3812], ["Al", "1c", "1/3", "2/3", 0], ["Al", "2i", "2/3", "1/3", 0.2513], ["Ge", "1d", "1/3", "2/3", 0.5], ["Ge", "1e", "2/3", "1/3", 0], ["Ge", "1f", "2/3", "1/3", 0.5], ["Ge", "2h", "1/3", "2/3", 0.2533]], "relaxed_in": "r²SCAN", "starting_structure": "a calculated one, made by putting other elements into a structure from the Materials Project or the Crystallography Open Database and relaxing it with the learned potential PET-OMat"}, "values": {"filled_shells": {"Ba 5p": {"electrons_per_atom": 6.0, "centre_eV": -13.81, "lower_mark_eV": -14.1, "upper_mark_eV": -13.2}, "Al 3p": {"electrons_per_atom": 2.4, "centre_eV": -3.11, "lower_mark_eV": -9.8, "upper_mark_eV": -0.4}, "Ge 4s": {"electrons_per_atom": 1.4, "centre_eV": -8.82, "lower_mark_eV": -10.6, "upper_mark_eV": -4.2}, "Ge 4p": {"electrons_per_atom": 3.4, "centre_eV": -2.79, "lower_mark_eV": -6.8, "upper_mark_eV": -0.9}}, "states_at_the_fermi_level_per_eV_per_atom": 0.41, "mean_states_per_eV_per_atom_in_ranges_from_the_fermi_level": {"−1.5 to 0 eV": 0.36, "−0.3 to 0 eV": 0.47, "0 to 0.3 eV": 0.39, "0 to 1.5 eV": 0.47}, "shares_at_the_fermi_level_percent": {"Ba 5d": 48, "Ge 4p": 22, "Al 3p": 19, "Ge 4s": 5, "the rest": 5}, "states_at_the_fermi_level_per_eV_per_atom_of_its_element": {"Ba 5d": 0.6, "Al 3p": 0.31, "Ge 4s": 0.051, "Ge 4p": 0.22}}, "ground_state": {"method": "r²SCAN", "program": "our DFT code", "energy_above_hull_meV_per_atom": 34, "magnetic_order": "none"}, "notes_on_the_results": {"notes": ["Within 1.5 eV of the Fermi level the density of states, per eV and atom and averaged over about 0.1 eV, is highest (0.58) at the lower end of that range. Within 1.5 eV of the Fermi level it is lowest (0.13) at −1.15 eV."]}, "run_times": {"this_property": ["Our DFT code, r²SCAN single point with density of states, 2 runs (12 atoms, 243 k-points, 1,156-point k-mesh for the density of states): 39 to 40 s each on 16 vCPUs (AMD EPYC).", "Of these, the runs added for the analysis of the shells (methods run: r²SCAN) used 11 vCPU-minutes.", "Of these, the runs added for the analysis of the Fermi level (methods run: r²SCAN) used 10 vCPU-minutes.", "A calculation may also rest on runs that weren't added for it."]}}